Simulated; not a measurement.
{"formula": "(NS2)(AsF6)", "space_group": "C2/m", "property": "band gap under pressure", "method": {"name": "r²SCAN+rVV10, from cells of slightly less and more volume with the shape and atoms relaxed, at 0 K", "program": "dft", "known_error": "In our tests of r²SCAN on nine mostly stiff crystals without moments, the gap's dE/d ln V was on average 1.0 eV from the measured one and its dE/dP 7 meV per GPa, though a soft crystal's error per GPa can be many times that."}, "notes": ["Its molecules, chains or layers are only weakly bound to one another, so the modulus, and any slope per GPa, is rough.", "The remaining notes are on the crystal's structure and ground state.", "In a crystal of molecules, the gap in r²SCAN+rVV10 was typically 35 to 45% narrower than by G₀W₀ in our tests."], "structure": {"cell": {"a": 9.354, "b": 6.259, "c": 5.17, "beta": 90.58}, "sites": [["As", "2a", 0, 0, 0], ["N", "2d", 0, 0.5, 0.5], ["S", "4i", 0.3572, 0, 0.3696], ["F", "4i", 0.1024, 0, 0.7217], ["F", "8j", 0.1104, 0.1967, 0.1328]], "relaxed_in": "r²SCAN+rVV10", "starting_structure": "a calculated one from the Materials Project"}, "values": {"gap_slope_with_pressure_meV_per_GPa": -94.1, "gap_slope_with_log_volume_eV": 1.76, "least_direct_gap_slope_with_log_volume_eV": 1.82, "hydrostatic_bulk_modulus_GPa": 18.7}, "ground_state": {"method": "r²SCAN+rVV10", "program": "dft", "energy_above_hull_meV_per_atom": 62, "band_gap_eV": 2.62, "magnetic_order": "none"}, "notes_on_the_results": {"notes": ["With 2% less and more volume (steps of 0.02 in ln V), and the shape and atoms relaxed, the pressure changes by +0.40 and −0.35 GPa, which is a bulk modulus of 18.7 GPa. Each 1% of volume changes a by 0.24%, b by 0.52% and c by 0.24%, and the angles too.", "The r²SCAN+rVV10 gap changes by −36 meV when squeezed and by +34 meV when stretched, so dE/d ln V is 1.76 eV and dE/dP is −94.1 meV per GPa.", "The least direct gap changes by −38 meV when squeezed and by +35 meV when stretched, so its dE/d ln V is 1.82 eV and its dE/dP is −97.3 meV per GPa."]}, "run_times": {"this_property": ["r²SCAN+rVV10 relaxation in a fixed cell, 9 runs (10 atoms, 240 k-points): from 5 s (1 step) to 18 s (4 steps) on 16 vCPUs, summing to 85 s.", "r²SCAN+rVV10 single point with band energies, 3 runs (10 atoms, 64 k-points): from 12 s (bands at 65 k-points) to 19 s (bands at 73 k-points) on 4 vCPUs, summing to 49 s.", "Together these used 26 vCPU-minutes."]}}